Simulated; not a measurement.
{"formula": "Ni2Pt3Ga3", "space_group": "P6_3/mcm", "property": "Bader charges", "method": {"name": "r²SCAN, with Bader's analysis of the density", "program": "our DFT code", "known_error": "In our tests on over 100 crystals, our DFT code's and VASP's mean charges of an element differed by 0.01 e in the median, and by about 0.3 e at most, in perchlorates, where our DFT code's match a calculation with all the electrons."}, "notes": ["A Bader charge is not an oxidation state: in a salt it's usually smaller, and in an alloy it also counts how the atoms share the space.", "Our own script averages the atoms' charges, and gives any maximum of the density on a bond between two like atoms of a non-metal or metalloid to those atoms.", "Electrons between the atoms, as in an electride, count as an atom's unless the density has a maximum there.", "The values leave out spin–orbit coupling."], "structure": {"cell": {"a": 7.123, "c": 4.959}, "sites": [["Ni", "4d", "1/3", "2/3", 0], ["Pt", "6g", 0.2436, 0, 0.25], ["Ga", "6g", 0.5962, 0, 0.25]], "relaxed_in": "r²SCAN", "starting_structure": "a calculated one from the Alexandria database"}, "values": {"mean_charges_e": {"Ni": -0.09, "Pt": -0.58, "Ga": 0.64}, "mean_basin_volumes_Å3": {"Ni": 11.4, "Pt": 18.2, "Ga": 10.5}}, "ground_state": {"method": "r²SCAN", "program": "our DFT code", "energy_above_hull_meV_per_atom": 100, "magnetic_order": "none"}, "run_times": {"this_property": ["Our DFT code, r²SCAN single point with Bader charges (16 atoms, 490 k-points): 1.8 min on 4 vCPUs (Intel Xeon)."]}}